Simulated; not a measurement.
{"formula": "MgCdS2", "space_group": "P-4m2", "property": "electronic permittivity and Born charges", "method": {"name": "HSE06 perturbation theory, with the ions held, on the structure from r²SCAN", "program": "dft", "known_error": "In our tests of HSE06 on 19 crystals without moments, the electronic permittivity was typically 2% from the measured one, and at worst 35% too low."}, "notes": ["The indices and the reflectance, at normal incidence, hold well below the gap and above the vibrations, and the polarisability is by Clausius and Mossotti's relation. A single permittivity is a mean over directions, and the single index and the reflectance follow from the mean electronic permittivity. The principal indices are listed lowest first, and the birefringence is their spread.", "Tensors have x along a and y in the plane of a and b, and a Born tensor is that of the atom at its site's listed position, with a row for each direction of the field.", "The structure's stability wasn't tested in HSE06.", "The remaining notes are on the crystal's structure and ground state.", "The gap in r²SCAN is typically 20 to 30% too narrow, by our tests."], "caution": "The crystal's structure or ground state is in some doubt; see the notes after the results.", "structure": {"cell": {"a": 4.086, "c": 5.744}, "sites": [["Mg", "1a", 0, 0, 0], ["Cd", "1c", 0.5, 0.5, 0.5], ["S", "2g", 0, 0.5, 0.2366]], "relaxed_in": "r²SCAN", "starting_structure": "a calculated one from the Alexandria database"}, "values": {"electronic_permittivity": 4.39, "refractive_index": 2.1, "principal_refractive_indices": [2.091, 2.098, 2.098], "birefringence": 0.007, "reflectance_below_the_gap": 0.125, "electronic_polarisability_Å3_per_formula_unit": 12.1, "electronic_permittivity_tensor": [[4.4, 0, 0], [0, 4.4, 0], [0, 0, 4.37]], "born_charges_e": [{"site": "Mg", "mean": 1.94, "tensor": [[1.89, 0, 0], [0, 1.89, 0], [0, 0, 2.03]]}, {"site": "Cd", "mean": 2.11, "tensor": [[2.15, 0, 0], [0, 2.15, 0], [0, 0, 2.01]]}, {"site": "S", "mean": -2.02, "tensor": [[-2.14, 0, 0], [0, -1.91, 0], [0, 0, -2.02]]}]}, "ground_state": {"method": "r²SCAN", "program": "dft", "energy_above_hull_meV_per_atom": 17, "magnetic_order": "none"}, "notes_on_the_results": {"notes": ["The remaining notes are on the crystal's structure and ground state.", "Learned potentials relaxed some other structures of this formula and put them higher, and DFT didn't calculate them, so one may still be lower."]}, "run_times": {"this_property": ["HSE06 single point (4 atoms, 75 k-points): 8 s on 16 vCPUs (Intel Xeon).", "HSE06 DFPT permittivity and Born charges with their ground state (4 atoms, 75 k-points, 384-point k-mesh for the field's response in a reduced basis, 3×3×3 k-mesh for the exact exchange in that response): 3.2 min on 16 vCPUs (AMD EPYC).", "Together these used 53 vCPU-minutes."]}}